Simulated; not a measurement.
{"formula": "YVO4", "space_group": "I4_1/a", "property": "lattice thermal conductivity", "of": {"temperature_K": 600}, "method": {"name": "the phonons' Boltzmann equation with three-phonon, four-phonon and isotope scattering, and wave-like tunnelling between branches, on forces from r²SCAN", "program": "The DFT code, phono3py 4.13 and FourPhonon 1.3, with our own scripts for the force constants", "known_error": "In our test of r²SCAN near 300 K on 44 crystals that are bonded in three dimensions, it lay typically 13% above single crystals' measured values and 50% above polycrystals', and one in ten was off by a factor of 2."}, "notes": ["The crystal is taken as perfectly ordered, and any mixing of its elements on one kind of site, as in a solid solution, would usually lower the conductivity, and greatly if their masses differ widely.", "The conductivity is a mean over directions, for the perfect lattice as it is at 0 K, whether or not that survives to this temperature.", "The force constants were fitted to the forces in 118 randomly displaced supercells, with Born charges found by perturbation theory with r²SCAN.", "The strongest bonds set the cubic forces' share, which says little of a loosely held atom.", "The carriers' medians are weighted by the heat that each mode carries, and that of the free path needn't be the product of the other two. These medians follow whichever modes still carry the heat, so more scattering can raise them.", "Branches are counted from the lowest at each wavevector.", "The phonons' mesh has 810 wavevectors, and a listed mode's share of the heat is that of all its equivalent wavevectors together. The modes nearest Γ also stand for the longer waves that the mesh misses, so their shares, and those of the lowest frequencies, depend on the mesh.", "Tunnelling between branches is in the conductivity, and is left out of the shares of the heat and of the medians.", "Wavevectors q are in the reciprocal axes of the conventional cell.", "The remaining notes are on the crystal's structure and ground state.", "A real form can lie above another if it is made at high pressure or temperature. DFT can also misrank two forms, as r²SCAN puts rutile above anatase, and hcp Co above bcc.", "In our tests on thirteen oxides of pentavalent V, the gap in r²SCAN was from 13% narrower than the measured one to 30% wider, and more often wider."], "values": {"conductivity_W_per_m_K": 3.9, "conductivity_by_axis_W_per_m_K": {"a": 4.1, "b": 4.1, "c": 3.4}, "isotopically_pure_conductivity_W_per_m_K": 3.9, "conductivity_in_100_nm_grains_W_per_m_K": 3.4, "conductivity_by_axis_within_one_100_nm_grain_W_per_m_K": {"a": 3.5, "b": 3.5, "c": 3.0}, "frequency_below_which_heat_is_carried_in_100_nm_grains_cm-1": {"50%": 101, "90%": 325}, "percent_of_heat_by_the_lowest_three_branches_in_100_nm_grains": 67, "lattice_thermal_diffusivity_mm2_per_s": 1.2, "isochoric_heat_capacity_MJ_per_m3_K": 3.2, "heat_carriers": {"median_free_path_nm": 9.6, "median_speed_km_per_s": 3.4, "median_lifetime_ps": 2.5, "percent_of_heat_capacity_that_carries_half_the_heat": 1.4}, "frequency_below_which_heat_is_carried_cm-1": {"50%": 93, "90%": 293}, "percent_of_heat_by_frequency_cm-1": {"0 to 50": 20, "50 to 100": 36, "100 to 150": 20, "150 to 200": 7, "200 to 250": 4, "250 to 300": 3, "300 to 350": 2, "350 to 400": 1, "400 to 450": 1, "over 450": 5}, "percent_of_heat_by_branch": {"1": 26, "2": 24, "3": 22, "4": 3, "5": 3, "6": 2, "7 to 36": 21}, "modes_that_carry_the_most_heat": [{"branch": 3, "at": "q = (1/9, 0, 0)", "equivalent_wavevectors": 4, "frequency_cm-1": 54, "speed_km_per_s": 7.4, "lifetime_ps": 7.8, "percent_of_heat": 3.8}, {"branch": 3, "at": "q = (1/9, 0, 1/5)", "equivalent_wavevectors": 8, "frequency_cm-1": 66, "speed_km_per_s": 6.8, "lifetime_ps": 4.6, "percent_of_heat": 3.0}, {"branch": 2, "at": "q = (1/9, 0, 0)", "equivalent_wavevectors": 4, "frequency_cm-1": 28, "speed_km_per_s": 4.8, "lifetime_ps": 13, "percent_of_heat": 2.8}, {"branch": 1, "at": "q = (1/9, 1/9, 0)", "equivalent_wavevectors": 4, "frequency_cm-1": 37, "speed_km_per_s": 4.5, "lifetime_ps": 16, "percent_of_heat": 2.5}, {"branch": 1, "at": "q = (1/9, 0, 1/5)", "equivalent_wavevectors": 8, "frequency_cm-1": 33, "speed_km_per_s": 3.5, "lifetime_ps": 12, "percent_of_heat": 2.1}, {"branch": 3, "at": "q = (0, 0, 1/5)", "equivalent_wavevectors": 2, "frequency_cm-1": 41, "speed_km_per_s": 6.7, "lifetime_ps": 13, "percent_of_heat": 2.0}, {"branch": 2, "at": "q = (1/9, 0, 1/5)", "equivalent_wavevectors": 8, "frequency_cm-1": 38, "speed_km_per_s": 4.1, "lifetime_ps": 8.3, "percent_of_heat": 2.0}, {"branch": 3, "at": "q = (1/9, 1/9, 1/5)", "equivalent_wavevectors": 8, "frequency_cm-1": 84, "speed_km_per_s": 6.6, "lifetime_ps": 3.0, "percent_of_heat": 1.7}], "heat_capacity_weighted_anharmonic_linewidth_percent_of_frequency": 3.4, "cubic_forces_at_classical_thermal_displacements_percent_of_harmonic": 20, "four_phonon_percent_of_heat_carrying_phonons_scattering": 7, "tunnelling_percent_of_conductivity": 17}, "structure": {"origin_choice": 2, "cell": {"a": 5.028, "c": 11.203}, "sites": [["Y", "4a", 0, 0.25, 0.125], ["V", "4b", 0, 0.25, 0.625], ["O", "16f", 0.1446, 0.0034, 0.2946]], "relaxed_in": "r²SCAN", "starting_structure": "a calculated one from the Open Quantum Materials Database"}, "ground_state": {"method": "r²SCAN", "program": "dft", "energy_above_hull_meV_per_atom": 24, "magnetic_order": "none"}, "notes_on_the_results": {"notes": ["The conductivity would be 7% higher without four-phonon scattering, and unchanged in the relaxation-time approximation.", "Our own correction for the longest sound waves, which phono3py's mesh samples poorly, gives 9% of the conductivity.", "The grains' walls are taken to scatter every phonon. The conductivity in grains includes 0.64 W/(m K) of tunnelling, which was calculated again with the walls' scattering added to the modes' widths. The values by axis within one grain include tunnelling.", "Tunnelling isn't calculated again for the mean values without four-phonon scattering and with one isotope of each element, but is held at 0.64 W/(m K).", "By the fitted force constants, the lowest optical mode at Γ is 152 cm⁻¹, moving the atoms mostly perpendicular to c, with 85% of its kinetic energy on Y; and the lowest mode of the waves that double the cell, at the zone-boundary point q = (0, 0, 1), is 93 cm⁻¹, moving the atoms mostly perpendicular to c, with 52% of its kinetic energy on Y, 25% on O and 23% on V. A mode can be low because its atoms are heavy, so these shares needn't show which atom is held most loosely.", "A separate calculation of its harmonic spectrum, by frozen waves, found no imaginary mode at its own wavevectors.", "The remaining notes are on the crystal's structure and ground state.", "The crystal's relaxation began in space group C2/c with 12 atoms in the primitive cell, and ended within 0.03 Å of the higher symmetry of space group I4_1/a.", "The crystal lies 24 meV per atom above another structure of this formula, a measured one (COD 9009764) in space group I4_1/amd."]}, "run_times": {"this_property": ["Drawing of randomly displaced supercells: 2 s on 4 vCPUs (AMD EPYC).", "r²SCAN single point, 24 runs (60 atoms): from 7 s (2×2×2 k-mesh) to 14 s (12 k-points) on 16 vCPUs (AMD EPYC), summing to 3.7 min.", "r²SCAN single point, 98 runs: from 11 s (48 atoms, 4 k-points) to 26 s (60 atoms, 6 k-points) on 4 vCPUs (AMD EPYC), summing to 28 min.", "r²SCAN DFPT permittivity and Born charges with their ground state (12 atoms, 75 k-points, further k-points of its own for the field's response): 7 s on 16 vCPUs (AMD EPYC).", "phono3py and FourPhonon, phonon Boltzmann transport with three-phonon scattering and randomly sampled four-phonon processes, after a fit of force constants to given forces (12 atoms, 810 three-phonon q-points): 3.4 min on 16 vCPUs (AMD EPYC).", "Together these used 3.8 vCPU-hours."]}}